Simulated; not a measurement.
{"formula": "LiYbW2O8", "space_group": "P2/c", "property": "a calculation that gave no result", "of": {"calculation": "the dielectric response"}, "method": {"name": "the dielectric response, for the crystal as relaxed in r²SCAN", "program": "dft"}, "notes": ["Perturbation theory here doesn't take r²SCAN with spin. So this calculation moves atoms for the vibrations and the Born charges, and takes the electronic permittivity from HSE06, or failing that from PBEsol. It also repeats the whole in PBEsol, for comparison.", "The remaining notes are on the crystal's structure and ground state.", "r²SCAN binds trivalent Yb too weakly, by about 0.6 eV for each Yb atom beyond its usual error, and divalent YbCl₂ by 0.4, in our tests against measurement. It also puts Yb's filled 4f levels too high, which narrows the gap of a compound of divalent Yb or closes it.", "Beside the open 4f shell of trivalent Ce, Eu or Yb, the gap in r²SCAN usually opens at the 4f levels, and was 4 to 8 times too narrow in our tests on five oxides.", "With spin–orbit coupling a gap in r²SCAN is usually too narrow, so it needn't be nearer the real one than the gap without.", "r²SCAN can choose the wrong magnetic order, or give one to a crystal that really has none."], "caution": "The crystal's structure or ground state is in some doubt; see the notes after the results.", "structure": {"cell": {"a": 4.964, "b": 5.864, "c": 10.837, "beta": 114.72}, "sites": [["Li", "2e", 0, 0.2309, 0.25], ["Yb", "2f", 0.5, 0.8161, 0.25], ["W", "4g", 0.2654, 0.32, 0.0159], ["O", "4g", 0.1552, 0.3935, 0.5976], ["O", "4g", 0.2266, 0.1261, 0.1336], ["O", "4g", 0.2822, 0.1356, 0.8877], ["O", "4g", 0.3466, 0.4071, 0.3881]], "relaxed_in": "r²SCAN", "starting_structure": "a calculated one from the Materials Project"}, "ground_state": {"method": "r²SCAN", "program": "dft", "energy_above_hull_meV_per_atom": 0, "magnetic_order": "antiferromagnetic", "kind_of_order_is_decided_in_this_method": false}, "notes_on_the_results": {"notes": ["The electrons did not reach self-consistency.", "The remaining notes are on the crystal's structure and ground state.", "The magnetic order is undecided, since the states that were compared may fill their orbitals differently.", "In its magnetic order, a distortion strains the crystal by up to 0.6% and shifts atoms by up to 0.03 Å, which is averaged out in the structure that is given.", "The ground state's band edges weren't searched for again with spin–orbit coupling, so its gap with that may be too wide."]}, "run_times": {"this_calculation": ["r²SCAN single point with Berry-phase polarisation, 6 runs (48 atoms, 128 k-points, spin-polarised): 19 to 65 min each on 16 vCPUs (AMD EPYC), summing to 4.8 h.", "r²SCAN single point with Berry-phase polarisation (48 atoms, 128 k-points, spin-polarised): 25 min on 32 vCPUs (AMD EPYC).", "r²SCAN single point with Berry-phase polarisation, with its SCF unconverged, 40 runs (48 atoms, 128 k-points, spin-polarised): 36 to 85 min each on 16 vCPUs, summing to 34 h.", "Together these used 629 vCPU-hours."]}}